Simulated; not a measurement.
{"formula": "Ce3PuO8", "space_group": "Cmmm", "property": "Bader charges", "method": {"name": "r²SCAN+U (U = 1 eV on Ce and 1 eV on Pu), with Bader's analysis of the density", "program": "our DFT code", "known_error": "In our tests on over 100 crystals, our DFT code's and VASP's mean charges of an element differed by 0.01 e in the median, and by about 0.3 e at most, in perchlorates, where our DFT code's match a calculation with all the electrons."}, "notes": ["A Bader charge is not an oxidation state: in a salt it's usually smaller, and in an alloy it also counts how the atoms share the space.", "Our own script averages the atoms' charges, and gives any maximum of the density on a bond between two like atoms of a non-metal or metalloid to those atoms.", "The values leave out spin–orbit coupling.", "The remaining notes are on the crystal's structure and ground state.", "In our tests on UO₂, CeO₂ and CeF₃, the gap in r²SCAN+U was about 1 to 3 eV too narrow (against the measured gaps in Chen and Kaltsoyannis, J. Phys. Chem. C 126, 11426, 2022; Lukens et al., Chemical Science, 2023; and Itoh et al., Journal of Luminescence, 2009).", "With spin–orbit coupling a gap in r²SCAN+U is usually too narrow, so it needn't be nearer the real one than the gap without.", "r²SCAN+U can choose the wrong magnetic order, or give one to a crystal that really has none."], "caution": "The crystal's structure or ground state is in some doubt; see the notes after the results.", "structure": {"cell": {"a": 7.673, "b": 10.884, "c": 3.836}, "sites": [["Ce", "2a", 0, 0, 0], ["Ce", "4f", 0.25, 0.25, 0.5], ["Pu", "2b", 0.5, 0, 0], ["O", "4j", 0, 0.1249, 0.5], ["O", "4j", 0, 0.3767, 0.5], ["O", "8p", 0.2484, 0.3749, 0]], "relaxed_in": "r²SCAN+U (U = 1 eV on Ce and 1 eV on Pu)", "starting_structure": "a calculated one, made by putting other elements into a structure from the Materials Project or the Crystallography Open Database and relaxing it with the learned potential PET-OMat"}, "values": {"mean_charges_e": {"Ce": 2.42, "Pu": 2.52, "O": -1.22}, "mean_basin_volumes_Å3": {"Ce": 14.9, "Pu": 15.3, "O": 12.5}}, "ground_state": {"method": "r²SCAN+U", "program": "our DFT code", "energy_above_hull_meV_per_atom": 2, "magnetic_order": "ferromagnetic"}, "notes_on_the_results": {"notes": ["The remaining notes are on the crystal's structure and ground state.", "The ground state's moments on plutonium are the spins alone, without the orbital moments that spin–orbit coupling brings. The real moments on plutonium, and their order, may be quite different, or they may vanish."]}, "run_times": {"this_property": ["Our DFT code, r²SCAN+U single point with Bader charges (12 atoms, 384 k-points, spin-polarised): 61 s on 16 vCPUs (Intel Xeon)."]}}